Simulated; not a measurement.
{"formula": "RbTlInCl3", "space_group": "C2/m", "property": "effective masses", "method": {"name": "r²SCAN+rVV10 without spin–orbit coupling or phonons, as the bare bands' conductivity masses, averaged over each edge's carriers at 300 K", "program": "The DFT code and BoltzTraP2 26.3.1", "known_error": "In our tests against HSE06 with spin–orbit coupling, r²SCAN's mean masses were 8% off for the electrons of 12 semiconductors and 13% off for the holes of nine, which were mostly too light."}, "notes": ["A carrier's mass is the harmonic mean over directions.", "The distance to the next band is the least at one k-point, among the states within 0.1 eV of the edge.", "Spin–orbit coupling on its heavy atoms can change the masses markedly.", "Coordinates of k are in the reciprocal axes of the conventional cell.", "The remaining notes are on the crystal's structure and ground state.", "Without spin–orbit coupling, the gap in r²SCAN+rVV10 of a halide of Tl or Pb is typically about 10% too narrow."], "values": {"electron_mass_mₑ": 1.4, "electron_masses_by_direction_mₑ": {"at 19° from c": 1.1, "along b": 1.4, "at 19° from the normal to the bc plane": 2.1}, "electron_density_of_states_mass_mₑ": 2.0, "effective_density_of_conduction_states_at_300_K_per_cm3": 7.3e+19, "conduction_bottom_at": "near k = (0, 0.43, 0)", "distance_to_the_next_conduction_band_eV": 0.3, "hole_mass_mₑ": 0.95, "hole_masses_by_direction_mₑ": {"at 11° from [10−1]": 0.53, "at 24° from [101]": 1.4, "along b": 1.8}, "hole_density_of_states_mass_mₑ": 1.6, "effective_density_of_valence_states_at_300_K_per_cm3": 5.3e+19, "valence_top_at": "near k = (1, 0.22, 0)", "distance_to_the_next_valence_band_eV": 1.53}, "structure": {"cell": {"a": 18.749, "b": 4.312, "c": 10.05, "beta": 110.63}, "sites": [["Rb", "4i", 0.1584, 0, 0.074], ["Tl", "4i", 0.1505, 0, 0.5451], ["In", "4i", 0.4938, 0, 0.6649], ["Cl", "4i", 0.0076, 0, 0.1695], ["Cl", "4i", 0.3142, 0, 0.6639], ["Cl", "4i", 0.3465, 0, 0.1932]], "relaxed_in": "r²SCAN+rVV10", "starting_structure": "a calculated one from the Alexandria database"}, "ground_state": {"method": "r²SCAN+rVV10", "program": "dft", "energy_above_hull_meV_per_atom": 78, "magnetic_order": "none"}, "run_times": {"this_property": ["r²SCAN+rVV10 single point with band energies, 5 runs (12 atoms, 24 k-points): from 9 s (bands at 50 k-points) to 23 s (bands at 320 k-points) on 16 vCPUs (Intel Xeon), summing to 85 s.", "r²SCAN+rVV10 single point with band energies (12 atoms, 24 k-points, bands at 2 k-points): 9 s on 4 vCPUs (Intel Xeon).", "BoltzTraP2, band interpolation and Boltzmann transport (12 atoms, 3 bands, 561 irreducible k-points): 6 s on 4 vCPUs (AMD EPYC).", "Together these used 24 vCPU-minutes."]}}